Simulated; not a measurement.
{"formula": "CdZnTe2", "space_group": "I-42d", "property": "point defect", "of": {"defect": "Sm on Cd's site"}, "method": {"name": "HSE06 supercell at one k-point, with the atoms held where r²SCAN+rVV10 left them after a search in PBEsol, and corrected for its size, with the 4f electrons of Sm held in the core, as many as Sm³⁺ has", "program": "VASP 6.6.1, with our DFT code for the band gap and the permittivities, and pydefect 0.10.1 for the correction", "known_error": "This sort of defect wasn't checked systematically, but donors' levels deeper than 0.1 eV were 0.3 eV from measured ones on average, and anion vacancies' 0.5 eV; any level at which the 4f shell of Sm gains or loses an electron is missing, and so is any charge that needs one."}, "notes": ["Charges from +1 to −3 were calculated, in a supercell of 48 atoms whose images lie 11.8 Å apart. There, at one mean-value k-point, away from Γ, VASP relaxed 19 defect structures with PBEsol, and then, with r²SCAN+rVV10, the best at each charge that the defect held. A relaxation stops, often at its first step in the second functional, once it is predicted to gain under 4 meV more in the first or 8 meV in the second, and that gain is counted. One that runs out of steps may have up to 50 meV left. The size correction (after Kumagai and Oba) uses a static permittivity of 10.4 to 10.6 by axis.", "Only the nearest neighbours are listed, so longer bonds may be left out.", "A shallow level's depth isn't the hybrid's own, since the model takes its mass and permittivity from the study in r²SCAN.", "The remaining notes are on the crystal's structure and ground state.", "Only estimates put some other structures of this formula higher, so one may still be lower. They rest partly on a stored DFT result in VASP's r²SCAN+rVV10, shifted by a fit to the scale of our DFT code's r²SCAN+rVV10, and partly on a structure that a learned potential relaxed, and DFT didn't.", "The gap in r²SCAN+rVV10 is typically 20 to 30% too narrow, by our tests.", "With spin–orbit coupling a gap in r²SCAN+rVV10 is usually too narrow, so it needn't be nearer the real one than the gap without."], "caution": "Some of these results are doubtful; see the notes after them.", "structure": {"cell": {"a": 6.321, "c": 12.476}, "sites": [["Cd", "4a", 0, 0, 0], ["Zn", "4b", 0, 0, 0.5], ["Te", "8d", 0.2745, 0.25, 0.125]], "relaxed_in": "r²SCAN+rVV10", "starting_structure": "a calculated one from the Materials Project"}, "values": {"host_band_gap_eV": 1.88, "stable_charges": [1, 0], "transition_levels": [{"charges": "+1/0", "above_valence_band_eV": 1.86, "below_conduction_band_eV": 0.01, "kind": "shallow donor"}]}, "ground_state": {"method": "r²SCAN+rVV10", "program": "our DFT code", "energy_above_hull_meV_per_atom": 4, "magnetic_order": "none"}, "notes_on_the_results": {"notes": ["VASP then ran HSE06 on three of the defect's structures and on the perfect cell, with the atoms held. Those are the states that were stable in r²SCAN or might become so, and the hybrid hasn't tested any other charge. The valence-band top is the perfect cell's highest level, moved by r²SCAN's step from its k-point to the true top, and the gap of 1.9 eV is HSE06's by our DFT code. These values leave out spin–orbit coupling, which narrows the ground state's gap by 0.26 eV.", "As the Fermi level rises through the gap, the defect's charge goes from +1 to 0. (+1/0) is shallow: no deeper state of its electron was found, and a hydrogen-like model with a calculated band mass of 0.12 free-electron masses binds it by roughly 0.014 eV. No negative state was found to be stable in the gap (though the crossing (+1/−1) lies only 0.16 eV inside the conduction band).", "Counting from the valence-band top, the study from r²SCAN+rVV10's energies, in the same gap, has (+1/0) shallow, about 0.014 eV from the conduction-band bottom by a hydrogen-like model.", "At a charge of +1, it has 4 Te at 2.98 Å, where Cd had 4 Te at 2.82 Å.", "At a charge of −3 at least one starting structure didn't settle, or rearranged the whole cell, and is left out. The 4f electrons of Sm are held in the core, so any band edge, level or trapping that they would bring is left out."]}, "run_times": {"this_property": ["Our DFT code, r²SCAN single point, 2 runs (8 atoms): 7 s (36 k-points) and 10 s (147 k-points) on 4 vCPUs (AMD EPYC).", "Our DFT code, r²SCAN single point with band energies, 3 runs (8 atoms): from 8 s (36 k-points, bands at 3 k-points) to 14 s (36 k-points, bands at 39 k-points) on 4 vCPUs, summing to 34 s.", "Our DFT code, HSE06 single point (8 atoms, 75 k-points): 38 s on 16 vCPUs (AMD EPYC).", "Our DFT code, r²SCAN DFPT Γ-point phonons, permittivity and Born charges with their ground state (8 atoms, 5×5×5 k-mesh, 7×7×7 k-mesh for the density and further k-points of its own for the field's response): 1.8 min on 16 vCPUs (AMD EPYC).", "pydefect, finite-size charge corrections, 28 runs: 1 to 3 s each on 4 vCPUs, summing to 61 s.", "Its runs, timed or not, include those on the perfect crystal, and the semilocal search for the defect's structures."]}}